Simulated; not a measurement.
{"formula": "MgCu2Zn3", "space_group": "P6_3/mmc", "property": "optical response and colour of a metal", "method": {"name": "r²SCAN", "program": "dft", "known_error": "In our tests on 21 metals, its reflectance near 633 nm missed the measured one by 4 percentage points in the median, but by 19 to 28 in copper, TiN and AuAl₂, and in an earlier test by 38 in VN."}, "notes": ["The spectrum is that of independent particles, without local fields or spin–orbit coupling. The free electrons' damping isn't calculated, but taken as 0.1 eV. The transitions between bands are smeared by 0.1 eV, and their lifetimes, which would smooth peaks and dips, are left out.", "A reflectance is a flat surface's at normal incidence, and the colour is that of its mirror reflection in daylight. They and ε are means over polarisations. The film is free-standing and has that mean ε, and the sunlight is AM1.5G. The sphere is far smaller than the wavelength, and a value for a range is a mean over photon energy. The dip is the lowest clear local minimum from 390 to 750 nm, and its place is only rough.", "r²SCAN puts the filled d bands of Cu too high, so any transitions from them begin too low, in a true metal by some tenths of an eV.", "The lowest plasmon is taken as the first energy at which ε₁ rises through zero with an ε₂ under 2, or under 5 if that zero is sharp. The strongest peak of energy loss can lie far higher. Over 8 eV ε₁ often grazes zero, so the plasmon can be many eV wide, and another zero could have counted. Its energy hasn't been tested against measurement."], "values": {"unscreened_plasma_energy_of_free_electrons_eV": 7.77, "least_unscreened_plasma_energy_over_polarisations_eV": 6.7, "polarisation_of_plasmon_and_onset": "across c", "lowest_plasmon_eV": 12.55, "interband_onset_eV": null, "reflectance_percent": {"450 nm": 75, "550 nm": 68, "633 nm": 70, "650 nm": 71}, "permittivity_at_633_nm": {"ε1": -17, "ε2": 19}, "dip_in_reflectance": {"wavelength_nm": 560, "reflectance_percent": 68}, "interband_ε2": {"0.5 eV": 27, "0.75 eV": 29, "1 eV": 49, "1.25 eV": 47, "1.5 eV": 29, "2 eV": 18, "3 eV": 10, "5 eV": 3.6}, "plasmonic_quality_−ε1/ε2_at_633_nm": 0.91, "colour_CIELAB": {"L*": 87, "a*": 2, "b*": -5, "C*": 5}, "sunlight_absorbed_by_an_opaque_piece_percent": 23, "daylight_through_a_10_nm_film_percent": 19, "width_of_hyperbolic_range_eV": 0.0, "absorption_of_a_small_sphere_in_water_um2_per_um3": {"400 to 700 nm": 9.8, "700 to 1350 nm": 2.7}, "mean_interband_ε2_from_800_to_2500_nm": 38}, "structure": {"cell": {"a": 4.242, "c": 10.756}, "sites": [["Mg", "2b", 0, 0, 0.25], ["Cu", "4f", "1/3", "2/3", 0.1276], ["Zn", "2a", 0, 0, 0], ["Zn", "4f", "1/3", "2/3", 0.6094]], "relaxed_in": "r²SCAN", "starting_structure": "a calculated one from the Alexandria database"}, "ground_state": {"method": "r²SCAN", "program": "dft", "energy_above_hull_meV_per_atom": 90, "magnetic_order": "none"}, "notes_on_the_results": {"notes": ["The free electrons' plasma energy is 7.77 eV (8.3 across c and 6.7 along c). The plasmon is given for light polarised across c, where the crystal conducts best. With the transitions between bands, the lowest plasmon lies at 12.55 eV, where that polarisation's ε₁ rises through zero and ε₂, with the free electrons' part, is 0.89.", "Up to 8 eV, the mean ε₂ of the transitions between bands has a local peak of 50 at 1.1 eV. For light polarised across c, the ε₂ of the transitions between bands is already over 1 at 0.3 eV, the lowest energy that is looked at, so no onset is given. A clear window, in which it stays under 1 just above the plasmon, is looked for only where the plasmon lies under 5 eV.", "At 633 nm, by axis, ε is −8.4 + 18i across c and −35 + 20i along c. Depending on the polarisation, it reflects 63% across c and 85% along c, a contrast of 22 points.", "The absorption of a small sphere of it in water has no strong, clear peak between 0.5 and 5 eV, but rises to 132 μm² per μm³ by 5 eV. The sphere's plasmon needs ε₁ near −3.5 and a small ε₂.", "From 0.77 eV to 0.98 eV, ε₁ is negative for one polarisation and positive for another. But to count as hyperbolic it has to be larger in size than ε₂ in both, and no such range is 0.05 eV wide. Within that stretch it comes nearest at 0.84 eV, where ε is −75 + 30i across c and 10 + 79i along c."]}, "run_times": {"this_property": ["r²SCAN single point with independent-particle optics (12 atoms, 400 k-points, 139 bands, k·p interpolation between the k-points): 2.4 min on 4 vCPUs (Intel Xeon)."]}}